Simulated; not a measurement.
{"formula": "C18H24N6O6S2", "space_group": "P-1", "property": "relaxed structure and formation energy", "method": {"name": "r²SCAN+rVV10", "program": "dft", "known_error": "On molecular and organic crystals with hydrogen in our tests, none with a Hubbard U, it put 14 formation energies 0.1 eV per atom below their measured enthalpies, and made volumes 5% too small, on average. Its competing phases and elements may have used any of our builds. Put on one zero, their energies agreed within 0.13 meV per atom in nine of ten, but about one magnetic run in fifty ended in another state."}, "notes": ["The hull is built from a list of measured and predicted phases of these elements, in the same method. Most of those were relaxed by a learned potential and then loosely by DFT, which in a few left the potential's cell as it was.", "The formation energy leaves out zero-point energy, which matters with so much hydrogen, and in our tests those of compounds rich in N–H bonds lay 0.06 to 0.19 eV per atom below their measured enthalpies.", "The cohesive energy is relative to free atoms, and not to free molecules.", "An organic compound can lie far above the hull and still keep, since its bonds change only over high barriers.", "The groups are judged by their atoms' distances, and leave out bonds to metals.", "A label such as C1 counts that element's sites, in the structure's order.", "The formation energy is relative to graphite, H₂ molecules, O₂ molecules, N₂ molecules and orthorhombic S₈.", "Our list of phases has no other structure of this formula, so none was compared.", "In a crystal of molecules, the gap in r²SCAN+rVV10 was typically 35 to 45% narrower than by G₀W₀ in our tests."], "values": {"formation_energy_eV_per_atom": -0.34, "energy_above_hull_meV_per_atom": 139, "cohesive_energy_eV_per_atom": 4.75, "band_gap_eV": 3.15, "gap_is_direct": true, "least_direct_gap_eV": 3.15, "density_g_per_cm3": 1.5, "volume_Å3_per_atom": 9.59, "magnetic_order": "none", "covalent_groups_of_non_metals_per_formula_unit": {"CH6N3": 2, "C6H6": 1, "C10H6O6S2": 1}, "dimensions_of_bonding": 0, "is_polar": false, "nearest_neighbours_Å": {"H–N": 1.01, "C–H": 1.08, "C–N": 1.33, "C–C": 1.37, "O–S": 1.46}, "neighbours": {"C1": "3 N (2 at 1.33 and 1 at 1.34 Å)", "C2, C3, C4, C5, C6 and C7": "1 H at 1.08 to 1.09 Å and 2 C at 1.37 to 1.41 Å (C–C–C 119 to 121°)", "C8": "3 C (2 at 1.41 and 1 at 1.43 Å)", "C9": "2 C at 1.37 and 1.41 Å (122° apart) and 1 S at 1.77 Å", "H1, H3, H7, H8 and H9": "1 N at 1.01 to 1.02 Å, facing 1 O at 1.80 to 1.95 Å (N–H···O 165 to 177°)", "H2, H4, H5, H6, H11 and H12": "1 C at 1.08 to 1.09 Å", "H10": "1 N at 1.01 Å, facing 1 O at 2.18 Å (N–H···O 139°)", "O1, O2 and O3": "1 S at 1.46 to 1.47 Å", "N1, N2 and N3": "2 H at 1.01 to 1.02 Å (117 to 119° apart) and 1 C at 1.33 to 1.34 Å", "S": "3 O (1 at 1.46 and 2 at 1.47 Å) and 1 C at 1.77 Å"}, "lowest_mixture_of_other_formulas": [{"formula": "C", "share_of_atoms": 0.304}, {"formula": "(NH4)2S", "space_group": "Fm-3m", "share_of_atoms": 0.245, "formation_energy_eV_per_atom": -0.377, "structure_is_from": "OQMD"}, {"formula": "(NH4)2SO4", "space_group": "Pna2_1", "share_of_atoms": 0.201, "formation_energy_eV_per_atom": -0.92, "structure_is_from": "the Materials Project"}, {"formula": "(NH4)2CO3·H2O", "space_group": "Pnma", "share_of_atoms": 0.152, "formation_energy_eV_per_atom": -0.855, "structure_is_from": "OQMD"}, {"formula": "NH4CH2O2N", "space_group": "Ibam", "share_of_atoms": 0.098, "formation_energy_eV_per_atom": -0.731, "structure_is_from": "the Materials Project"}], "energy_above_that_mixture_meV_per_atom": 139}, "structure": {"cell": {"a": 6.075, "b": 7.158, "c": 12.88, "alpha": 75.59, "beta": 83.11, "gamma": 84.45}, "sites": [["C", "2i", 0.017, 0.2132, 0.1043], ["C", "2i", 0.0227, 0.9728, 0.6088], ["C", "2i", 0.1794, 0.9527, 0.4307], ["C", "2i", 0.2021, 0.9255, 0.5399], ["C", "2i", 0.2711, 0.4391, 0.4315], ["C", "2i", 0.3251, 0.3832, 0.6239], ["C", "2i", 0.3432, 0.5115, 0.3252], ["C", "2i", 0.397, 0.455, 0.514], ["C", "2i", 0.4537, 0.3991, 0.7016], ["H", "2i", 0.0156, 0.9283, 0.106], ["H", "2i", 0.0409, 0.9521, 0.6937], ["H", "2i", 0.0656, 0.4875, 0.1079], ["H", "2i", 0.1171, 0.3672, 0.4533], ["H", "2i", 0.1688, 0.3151, 0.6459], ["H", "2i", 0.2471, 0.4993, 0.2619], ["H", "2i", 0.2754, 0.0068, 0.1092], ["H", "2i", 0.2799, 0.6247, 0.8939], ["H", "2i", 0.2963, 0.8741, 0.8751], ["H", "2i", 0.2997, 0.3564, 0.0654], ["H", "2i", 0.3186, 0.9167, 0.3764], ["H", "2i", 0.3592, 0.8677, 0.5712], ["O", "2i", 0.126, 0.3112, 0.8504], ["O", "2i", 0.4507, 0.0852, 0.8534], ["O", "2i", 0.4729, 0.3887, 0.9039], ["N", "2i", 0.1116, 0.0404, 0.0986], ["N", "2i", 0.1427, 0.358, 0.1014], ["N", "2i", 0.2031, 0.7593, 0.8841], ["S", "2i", 0.3695, 0.2893, 0.8378]], "relaxed_in": "r²SCAN+rVV10", "before_relaxation": {"source": "a measured one from the Crystallography Open Database", "space_group": "P-1", "cell": {"a": 6.217, "b": 7.185, "c": 13.121, "alpha": 74.72, "beta": 83.33, "gamma": 85.83}, "sites": [["C", "2i", 0.0175, 0.2066, 0.106], ["C", "2i", 0.0215, 0.969, 0.6044], ["C", "2i", 0.1687, 0.9554, 0.4343], ["C", "2i", 0.1898, 0.9241, 0.5385], ["C", "2i", 0.2713, 0.4412, 0.4341], ["C", "2i", 0.3277, 0.3863, 0.6242], ["C", "2i", 0.3409, 0.5107, 0.3292], ["C", "2i", 0.3975, 0.4559, 0.5149], ["C", "2i", 0.4553, 0.4016, 0.6998], ["H", "2i", 0.0346, 0.9384, 0.1061], ["H", "2i", 0.0363, 0.9476, 0.6779], ["H", "2i", 0.0678, 0.4686, 0.1059], ["H", "2i", 0.1357, 0.3819, 0.4535], ["H", "2i", 0.1915, 0.3285, 0.6453], ["H", "2i", 0.2542, 0.5005, 0.2761], ["H", "2i", 0.2555, 0.0224, 0.0993], ["H", "2i", 0.261, 0.6606, 0.8859], ["H", "2i", 0.2743, 0.872, 0.8851], ["H", "2i", 0.2759, 0.3446, 0.0992], ["H", "2i", 0.2867, 0.9248, 0.3878], ["H", "2i", 0.3222, 0.8706, 0.5657], ["O", "2i", 0.134, 0.3167, 0.8471], ["O", "2i", 0.4521, 0.1002, 0.8602], ["O", "2i", 0.4668, 0.4141, 0.8955], ["N", "2i", 0.1132, 0.0368, 0.1035], ["N", "2i", 0.1335, 0.357, 0.1034], ["N", "2i", 0.1964, 0.7731, 0.8876], ["S", "2i", 0.3712, 0.3015, 0.8363]]}}, "measured": ["Measured at 173 K: a = 6.217 Å, b = 7.185 Å, c = 13.121 Å, α = 74.72°, β = 83.33° and γ = 85.83° (Journal of the American Chemical Society, 2001; COD 4115504). The relaxed volume is 4.2% smaller. In the measured cell, the relaxed fractional coordinates put every atom but H within 0.19 Å of its measured place, and every H within 0.44 Å. A measured place of H is often rough, above all where it was found with X-rays, which hardly see H and put it too near the atom that it is bonded to."], "notes_on_the_results": {"notes": ["DFT reaches this structure both by itself and after a learned potential has taken the relaxation's first steps. No distortion of lower symmetry was looked for, except any that an order of spins or orbitals brings, so the crystal may be unstable against one.", "The strongest bonds, judged by their lengths, form separate C₁₀H₆O₆S₂, C₆H₆ and CH₆N₃ groups, and the shortest contact between those is H–O at 1.80 Å. Between atoms other than H it is O–N at 2.81 Å.", "No moments survive from a start with parallel spins.", "The band gap is direct, at the zone-boundary point k = (0.5, 0, 0.5). The valence bands are as high at the zone-boundary point k = (0.5, 0, 0), to within 0.01 eV. Here k is in the reciprocal axes of the conventional cell."]}, "run_times": {"relaxation_and_ground_state": ["The learned potential PET-MAD, first guess at the structure, which DFT may not use (56 atoms): 61 s on 4 vCPUs (AMD EPYC).", "r²SCAN+rVV10 single point, 2 runs (56 atoms, 24 k-points, spin-polarised): 12 to 15 s each on 16 vCPUs.", "r²SCAN+rVV10 relaxation, 3 runs (56 atoms): from 22 s (90 k-points, 2 steps) to 27 s (24 k-points, 13 steps) on 16 vCPUs, summing to 74 s.", "r²SCAN+rVV10 single point with band energies, 2 runs (56 atoms, 24 k-points): 15 s (bands at 29 k-points) and 21 s (bands at 105 k-points) on 16 vCPUs (AMD EPYC).", "Together these used 41 vCPU-minutes."]}}